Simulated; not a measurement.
{"material": "amorphous Ti₀.₈Ga₀.₂O₁.₉ on 4H-SiC", "family": "amorphous insulators on GaN and silicon carbide", "design": {"channel": "4H-SiC", "host": "Ti", "guest": "Ga", "share": 0.2, "nitrogen": 0}, "what": "one cell of amorphous Ti₀.₈Ga₀.₂O₁.₉", "formula": "Ga8Ti32O76", "method": "Quenched from the melt with the learned potential PET-MAD, which also gave the vibrations, and relaxed with its cell in r²SCAN (our DFT code). The gap with vibrations is from one snapshot, so its difference from the gap at rest is noisy. A gap is at Γ. It passes over one filled level for every 20 anions, and up to as many empty ones that are spread over fewer than ten atoms. The number of empty levels that are passed over is 1 in r²SCAN, 1 in HSE06, and in dielectric-dependent PBE0 1 at rest and 4 in the snapshot. So those four gaps may not all end on the same level. With 1 empty level passed over in each, and the same filled ones, the gaps would be 3.46, 4.67, 5.30 and 4.99 eV. Our DFT code is version 0.2.0, and VASP is version 6.6.1, in our patched build r10. PET-MAD gives forces in two ways, as the gradient of its energy and by a quicker direct prediction, which needn't agree with it. This cell was quenched with the gradient, and the glasses in the method's own check against measurements with the direct forces. The optical permittivity is from r²SCAN in VASP.", "check_against_measurements": {"summary": "Barriers for holes were compared with 18 photoemission values from three groups, mostly of simple oxides on GaN. A change of insulator within one group's values was 0.63 eV off, against 1.03 eV for predicting no change, but among the metal oxides alone it was hardly better than predicting no change. Barriers for electrons failed the same check (1.6 eV off, no better than no change), and oxynitrides, the interface's own dipole and the other properties are unchecked.", "properties": {"barrier for holes": {"bar": "missed, with an error in a change of 0.63 eV, where 0.5 was allowed and predicting no change gives 1.03", "least_change_taken_as_resolved": "0.65 eV"}}, "failed": {"barrier for electrons": "an error in a change of 1.63 eV, against a bar of 0.50 and 1.60 for predicting no change"}}, "known_limit": "Against 12 measured cases on GaN and SiC, ten of this method's conduction edges were within about 0.8 eV, as often high as low. MgO's was about 3 eV too low, and that of an oxide of Al and Ti 1.5 eV too high. So a change in the barrier for electrons between insulators was no better than predicting none.", "caveats": ["By our own rule, a cell is partly crystallised if its cations' strongest Bragg peak is over half a perfect crystal's. Glassy ones have 0.15 to 0.4 of it, and some lie between.", "The hybrid's gaps of these glasses can miss those of real films by about 2 eV either way. Silica's is 9.9 eV against a measured 8.9 (Afanas'ev and Stesmans, 2000), and MgO's barriers on GaN are 2.3 eV for holes and 0.1 for electrons, against a measured 1.2 and 2.8 (Supardan and colleagues, 2019)."], "quench_ps": 14.7, "partly_crystallised": false, "density_g_cm3": 3.405, "optical_permittivity_zz": 4.243, "gap_ev": {"r2scan": 3.458, "hse06": 4.673, "dielectric_dependent_pbe0": 5.3, "dielectric_dependent_pbe0_with_vibrations": 5.164}, "cations": {"Ga": {"anions_around": 4.25, "median_bond_angstrom": 1.865}, "Ti": {"anions_around": 5.0, "median_bond_angstrom": 1.907}}, "largest_force_left_ev_angstrom": 0.021, "structure_from_learned_potential": {"lattice_angstrom": [[11.763, 0.0, 0.0], [0.0, 11.763, 0.0], [0.0, 0.0, 11.763]], "sites_fractional": [["O", 0.3558, 0.9391, 0.2725], ["O", 0.2605, 0.5339, 0.4325], ["O", 0.4522, 0.9031, 0.6133], ["O", 0.1047, 0.5558, 0.0251], ["Ti", 0.2699, 0.4198, 0.5505], ["O", 0.427, 0.1253, 0.639], ["O", 0.0965, 0.1308, 0.0851], ["Ti", 0.1731, 0.248, 0.1682], ["Ti", 0.0084, 0.2626, 0.4268], ["Ti", 0.1753, 0.7389, 0.6086], ["O", 0.1899, 0.0756, 0.6831], ["Ga", 0.8508, 0.8503, 0.6347], ["Ti", 0.0951, 0.9375, 0.7342], ["O", 0.7992, 0.0916, 0.8824], ["Ti", 0.3699, 0.6907, 0.908], ["O", 0.9152, 0.6423, 0.1567], ["Ti", 0.7768, 0.3446, 0.5893], ["Ti", 0.6413, 0.3878, 0.2401], ["Ti", 0.1146, 0.213, 0.6918], ["Ti", 0.0781, 0.5527, 0.4225], ["O", 0.456, 0.6375, 0.278], ["O", 0.4955, 0.2491, 0.9727], ["O", 0.1326, 0.3952, 0.1746], ["O", 0.6256, 0.0448, 0.5463], ["Ti", 0.583, 0.1425, 0.649], ["Ti", 0.075, 0.6825, 0.8876], ["O", 0.4823, 0.1417, 0.3742], ["O", 0.8427, 0.6946, 0.6264], ["O", 0.9648, 0.9364, 0.1305], ["O", 0.6869, 0.2621, 0.3255], ["O", 0.2214, 0.7245, 0.9267], ["Ga", 0.4699, 0.5767, 0.1338], ["O", 0.7122, 0.4848, 0.5778], ["O", 0.328, 0.5185, 0.9154], ["O", 0.8246, 0.796, 0.2572], ["O", 0.9147, 0.4131, 0.1285], ["Ti", 0.4445, 0.7524, 0.6794], ["Ti", 0.715, 0.9626, 0.8744], ["O", 0.5116, 0.3934, 0.3285], ["O", 0.5384, 0.8554, 0.4022], ["O", 0.592, 0.7368, 0.6118], ["O", 0.3013, 0.1864, 0.2236], ["O", 0.1399, 0.7954, 0.4727], ["O", 0.2752, 0.003, 0.4683], ["O", 0.1254, 0.5945, 0.2725], ["Ti", 0.0634, 0.1376, 0.9263], ["O", 0.1518, 0.3702, 0.6619], ["O", 0.0658, 0.9909, 0.8765], ["O", 0.9317, 0.575, 0.3846], ["O", 0.9643, 0.7557, 0.9691], ["O", 0.5564, 0.8221, 0.1746], ["O", 0.1741, 0.2113, 0.8549], ["Ti", 0.2909, 0.6008, 0.2966], ["Ti", 0.323, 0.0113, 0.6099], ["O", 0.7566, 0.324, 0.918], ["O", 0.6928, 0.3002, 0.112], ["Ti", 0.4948, 0.2818, 0.434], ["O", 0.5938, 0.2811, 0.5553], ["O", 0.0925, 0.5875, 0.5814], ["O", 0.8906, 0.0502, 0.342], ["O", 0.083, 0.4007, 0.4385], ["Ga", 0.4485, 0.7999, 0.2857], ["Ti", 0.4124, 0.0829, 0.2511], ["O", 0.2351, 0.8807, 0.6682], ["Ga", 0.798, 0.9168, 0.3515], ["O", 0.1117, 0.9698, 0.2919], ["O", 0.9501, 0.2488, 0.9518], ["O", 0.3237, 0.6958, 0.6028], ["O", 0.2878, 0.7552, 0.3152], ["O", 0.9758, 0.9391, 0.6421], ["O", 0.0632, 0.2038, 0.2888], ["O", 0.8996, 0.3879, 0.6783], ["O", 0.6988, 0.0001, 0.2557], ["O", 0.5588, 0.4563, 0.1009], ["Ti", 0.0244, 0.5268, 0.1503], ["Ti", 0.7169, 0.6384, 0.5643], ["Ti", 0.6192, 0.9413, 0.1206], ["Ti", 0.8474, 0.295, 0.0651], ["O", 0.5784, 0.9362, 0.9627], ["O", 0.5922, 0.0448, 0.7834], ["Ga", 0.4673, 0.9774, 0.8618], ["Ti", 0.8878, 0.8104, 0.0927], ["O", 0.5155, 0.059, 0.1418], ["Ga", 0.7657, 0.1417, 0.2751], ["O", 0.3746, 0.4727, 0.6406], ["Ti", 0.4195, 0.4624, 0.7952], ["O", 0.5597, 0.4372, 0.8525], ["O", 0.7638, 0.8824, 0.501], ["O", 0.7295, 0.5122, 0.2554], ["Ga", 0.0292, 0.4775, 0.6857], ["Ti", 0.6015, 0.354, 0.9786], ["O", 0.7643, 0.8869, 0.0296], ["Ti", 0.2183, 0.8973, 0.3676], ["O", 0.3446, 0.3087, 0.4838], ["O", 0.2628, 0.3052, 0.0307], ["O", 0.9833, 0.1757, 0.7588], ["O", 0.0713, 0.1914, 0.5393], ["O", 0.7601, 0.8797, 0.7598], ["O", 0.8606, 0.2936, 0.4681], ["O", 0.3692, 0.3133, 0.7967], ["Ti", 0.0028, 0.0578, 0.218], ["O", 0.721, 0.6691, 0.417], ["O", 0.3197, 0.5251, 0.1568], ["O", 0.3541, 0.0716, 0.897], ["Ti", 0.8375, 0.2261, 0.821], ["Ti", 0.5953, 0.8892, 0.5307], ["Ga", 0.2372, 0.4621, 0.0381], ["O", 0.4517, 0.629, 0.78], ["O", 0.04, 0.5535, 0.816], ["O", 0.8703, 0.1672, 0.1583], ["Ti", 0.816, 0.6328, 0.298], ["O", 0.0815, 0.7697, 0.7466], ["O", 0.4168, 0.8306, 0.822], ["O", 0.7371, 0.2255, 0.6977], ["O", 0.4535, 0.6883, 0.0298], ["Ti", 0.3457, 0.224, 0.9162]]}, "structure_after_r2scan": {"lattice_angstrom": [[11.559, -0.143, 0.197], [-0.143, 11.671, 0.068], [0.197, 0.068, 11.955]], "sites_fractional": [["O", 0.3525, 0.9363, 0.2707], ["O", 0.2591, 0.5214, 0.4356], ["O", 0.4465, 0.8992, 0.604], ["O", 0.1066, 0.5616, 0.0282], ["Ti", 0.2933, 0.4189, 0.5565], ["O", 0.4246, 0.1217, 0.6414], ["O", 0.0993, 0.1321, 0.085], ["Ti", 0.1773, 0.2484, 0.1665], ["Ti", 0.002, 0.2427, 0.4291], ["Ti", 0.1618, 0.7323, 0.6119], ["O", 0.1914, 0.0716, 0.6862], ["Ga", 0.8483, 0.8562, 0.6312], ["Ti", 0.0905, 0.9335, 0.7374], ["O", 0.7973, 0.1009, 0.8803], ["Ti", 0.3699, 0.6913, 0.9067], ["O", 0.922, 0.6492, 0.165], ["Ti", 0.7667, 0.3361, 0.5905], ["Ti", 0.6383, 0.3953, 0.2316], ["Ti", 0.1198, 0.2102, 0.6912], ["Ti", 0.0706, 0.5425, 0.4262], ["O", 0.4588, 0.6382, 0.2741], ["O", 0.4982, 0.2522, 0.9699], ["O", 0.1296, 0.3946, 0.1703], ["O", 0.6273, 0.0435, 0.5477], ["Ti", 0.5818, 0.1379, 0.6517], ["Ti", 0.0711, 0.6757, 0.8889], ["O", 0.4834, 0.1359, 0.3739], ["O", 0.8399, 0.6996, 0.6218], ["O", 0.9676, 0.9389, 0.1277], ["O", 0.6795, 0.2684, 0.3251], ["O", 0.2183, 0.7265, 0.9162], ["Ga", 0.4719, 0.5847, 0.1296], ["O", 0.7206, 0.4829, 0.5801], ["O", 0.3304, 0.5197, 0.9155], ["O", 0.8196, 0.8013, 0.2566], ["O", 0.9095, 0.4207, 0.1245], ["Ti", 0.4352, 0.7527, 0.6781], ["Ti", 0.7184, 0.9675, 0.8743], ["O", 0.5074, 0.3946, 0.3211], ["O", 0.5414, 0.8586, 0.3969], ["O", 0.5867, 0.738, 0.6092], ["O", 0.3078, 0.1911, 0.2205], ["O", 0.1318, 0.7918, 0.4777], ["O", 0.2692, 0.0013, 0.4664], ["O", 0.1274, 0.5883, 0.2785], ["Ti", 0.0619, 0.1364, 0.927], ["O", 0.1607, 0.3696, 0.6572], ["O", 0.06, 0.9891, 0.8779], ["O", 0.9265, 0.5788, 0.3879], ["O", 0.9594, 0.7505, 0.9704], ["O", 0.5584, 0.8248, 0.1727], ["O", 0.1764, 0.211, 0.8531], ["Ti", 0.2921, 0.5942, 0.3008], ["Ti", 0.3197, 0.0069, 0.6054], ["O", 0.7625, 0.3341, 0.9187], ["O", 0.6894, 0.2995, 0.111], ["Ti", 0.5141, 0.2768, 0.4244], ["O", 0.6055, 0.2775, 0.5513], ["O", 0.079, 0.58, 0.582], ["O", 0.8899, 0.0597, 0.342], ["O", 0.0583, 0.3911, 0.4296], ["Ga", 0.4486, 0.8009, 0.2868], ["Ti", 0.4129, 0.0831, 0.2506], ["O", 0.2303, 0.8757, 0.6674], ["Ga", 0.7944, 0.9226, 0.3489], ["O", 0.1067, 0.9639, 0.2937], ["O", 0.9538, 0.2537, 0.9486], ["O", 0.3105, 0.6841, 0.6133], ["O", 0.29, 0.7489, 0.3307], ["O", 0.9797, 0.9423, 0.6396], ["O", 0.0704, 0.1988, 0.2892], ["O", 0.8974, 0.3711, 0.6928], ["O", 0.698, 0.0054, 0.2547], ["O", 0.563, 0.465, 0.0956], ["Ti", 0.0248, 0.5297, 0.1547], ["Ti", 0.714, 0.638, 0.5653], ["Ti", 0.6235, 0.9465, 0.1182], ["Ti", 0.8487, 0.2983, 0.0615], ["O", 0.5773, 0.9412, 0.9649], ["O", 0.5913, 0.041, 0.7812], ["Ga", 0.4655, 0.9771, 0.8663], ["Ti", 0.8873, 0.813, 0.0928], ["O", 0.5183, 0.0646, 0.1416], ["Ga", 0.7632, 0.1497, 0.2738], ["O", 0.4023, 0.4748, 0.6393], ["Ti", 0.4288, 0.4655, 0.7953], ["O", 0.5685, 0.4436, 0.8513], ["O", 0.7659, 0.8846, 0.4979], ["O", 0.7275, 0.5203, 0.2525], ["Ga", 0.0287, 0.4673, 0.6902], ["Ti", 0.6055, 0.3601, 0.9774], ["O", 0.7668, 0.8929, 0.0291], ["Ti", 0.2132, 0.8931, 0.371], ["O", 0.364, 0.3067, 0.4895], ["O", 0.2647, 0.3074, 0.028], ["O", 0.9864, 0.172, 0.7609], ["O", 0.0744, 0.1884, 0.5418], ["O", 0.7637, 0.8839, 0.7606], ["O", 0.8527, 0.2745, 0.4771], ["O", 0.3764, 0.3142, 0.7947], ["Ti", 0.0072, 0.0581, 0.2179], ["O", 0.7142, 0.6696, 0.4202], ["O", 0.3204, 0.5264, 0.1568], ["O", 0.3518, 0.0712, 0.9038], ["Ti", 0.8425, 0.2421, 0.8147], ["Ti", 0.5945, 0.8877, 0.5253], ["Ga", 0.2373, 0.4645, 0.04], ["O", 0.456, 0.6333, 0.7808], ["O", 0.0456, 0.5425, 0.8185], ["O", 0.8724, 0.1737, 0.158], ["Ti", 0.815, 0.6394, 0.302], ["O", 0.0684, 0.7643, 0.7484], ["O", 0.4152, 0.8331, 0.8178], ["O", 0.7274, 0.2264, 0.7078], ["O", 0.4507, 0.6963, 0.0273], ["Ti", 0.3468, 0.2252, 0.915]]}, "run_times": ["r²SCAN and HSE06 on the channel's crystal in our DFT code (8 atoms): 8 s on 16 vCPUs (Intel Xeon).", "melt and quench of the insulator on the channel with PET-MAD, 10 runs (267 atoms): 665 to 1,457 s each on 16 vCPUs (AMD EPYC, Intel Xeon).", "r²SCAN relaxation of the stack in our DFT code, 10 runs (363 atoms): 190 to 359 s each on 16 vCPUs (AMD EPYC, Intel Xeon).", "melt, quench and vibrations of the glass with PET-MAD, on its energy's gradient, 6 runs (116 atoms): 4,272 to 4,612 s each on 4 vCPUs (AMD EPYC).", "r²SCAN relaxation of the glass in our DFT code, 6 runs (116 atoms): 158 to 660 s each on 16 vCPUs (AMD EPYC).", "levels of the glass in our DFT code, once with HSE06 and twice with dielectric-dependent PBE0, 6 runs (116 atoms): 365 to 1,112 s each on 16 vCPUs (AMD EPYC, Intel Xeon)."]}